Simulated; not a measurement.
{"formula": "CsLi2As", "space_group": "Pmmn", "property": "relaxed structure and formation energy", "method": {"name": "r²SCAN+rVV10", "program": "dft"}, "notes": ["A learned potential took the relaxation's first steps, and DFT finished it. No distortion of lower symmetry was looked for, except any that an order of spins or orbitals brings, so the crystal may be unstable against one.", "The hull is built from a list of measured and predicted phases of these elements, in the same method. Most of those were relaxed by a learned potential and then loosely by DFT, which in a few left the potential's cell as it was.", "The formation energy is relative to bcc Cs, bcc Li and grey As.", "Our list of phases has no other structure of this formula, so none was compared.", "The gap in r²SCAN+rVV10 is typically 20 to 30% too narrow, by our tests."], "values": {"formation_energy_eV_per_atom": -0.72, "energy_above_hull_meV_per_atom": 0, "cohesive_energy_eV_per_atom": 2.49, "band_gap_eV": 1.15, "gap_is_direct": true, "least_direct_gap_eV": 1.15, "density_g_per_cm3": 3.49, "volume_Å3_per_atom": 26.37, "magnetic_order": "none", "dimensions_of_bonding": 3, "is_polar": false, "nearest_neighbours_Å": {"Li–As": 2.6, "Cs–Li": 3.51}, "neighbours": {"Cs": "8 Li (2 at 3.51, 2 at 3.71 and 4 at 3.85 Å), 6 As (2 at 3.85, 2 at 3.98 and 2 at 4.24 Å) and 6 Cs (4 at 4.34 and 2 at 4.47 Å)", "Li": "3 As (1 at 2.60 and 2 at 2.61 Å), 3 Li (1 at 2.60 and 2 at 2.62 Å) and 4 Cs (1 at 3.51, 1 at 3.71 and 2 at 3.85 Å)", "As": "6 Li (2 at 2.60 and 4 at 2.61 Å) and 4 Cs (2 at 3.85 and 2 at 3.98 Å)"}, "lowest_mixture_of_other_formulas": [{"formula": "Li3As", "space_group": "P6_3/mmc", "share_of_atoms": 0.5, "formation_energy_eV_per_atom": -0.815, "structure_is_from": "the Materials Project"}, {"formula": "Cs2LiAs", "space_group": "Cmcm", "share_of_atoms": 0.5, "formation_energy_eV_per_atom": -0.603, "structure_is_from": "Alexandria"}], "energy_above_that_mixture_meV_per_atom": -11}, "structure": {"origin_choice": 2, "cell": {"a": 4.468, "b": 7.011, "c": 6.735}, "sites": [["Cs", "2a", 0.25, 0.25, 0.0927], ["Li", "4e", 0.25, 0.0643, 0.5773], ["As", "2b", 0.25, 0.75, 0.3725]], "relaxed_in": "r²SCAN+rVV10", "before_relaxation": {"source": "a calculated one, made by putting other elements into a structure from the Materials Project or the Crystallography Open Database and relaxing it with the learned potential PET-OMat", "space_group": "Pmmn", "origin_choice": 2, "cell": {"a": 4.509, "b": 7.131, "c": 6.778}, "sites": [["Cs", "2a", 0.25, 0.25, 0.0966], ["Li", "4e", 0.25, 0.0657, 0.5763], ["As", "2b", 0.25, 0.75, 0.3785]]}}, "notes_on_the_results": {"notes": ["Through its 3 As, Li shares edges with 3 Li, and corners with 9 Li (Li–As–Li 111 to 165°). That count leaves out Cs.", "The relaxed crystal is itself among the listed phases, one built by analogy with a form of KLi₂As.", "No moments survive from a start with parallel spins.", "The band gap is direct, at Γ."], "on_the_method": {"known_error": "On compounds with a large volume per atom in our tests, it missed measured formation enthalpies by 0.06 eV per atom and volumes by 1.7% on average. Its competing phases and elements may have used any of our builds. Put on one zero, their energies agreed within 0.13 meV per atom in nine of ten, but about one magnetic run in fifty ended in another state."}}, "run_times": {"relaxation_and_ground_state": ["r²SCAN+rVV10 single point, 2 runs (8 atoms): 11 s (48 k-points, spin-polarised) and 14 s (180 k-points) on 4 vCPUs (Intel Xeon).", "r²SCAN+rVV10 relaxation (8 atoms, 48 k-points, 6 steps): 14 s on 4 vCPUs (Intel Xeon).", "r²SCAN+rVV10 single point with band energies, 2 runs (8 atoms, 48 k-points): 7 s (bands at 15 k-points) and 10 s (bands at 84 k-points) on 4 vCPUs (Intel Xeon).", "Together these used 3.7 vCPU-minutes."]}}